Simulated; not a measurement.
{"formula": "Ni4CuZn5", "space_group": "P4/mmm", "property": "optical response and colour of a metal", "method": {"name": "r²SCAN", "program": "dft", "known_error": "In our tests on 21 metals, its reflectance near 633 nm missed the measured one by 4 percentage points in the median, but by 19 to 28 in copper, TiN and AuAl₂, and in an earlier test by 38 in VN."}, "notes": ["The spectrum is that of independent particles, without local fields or spin–orbit coupling. The free electrons' damping isn't calculated, but taken as 0.1 eV. The transitions between bands are smeared by 0.1 eV, and their lifetimes, which would smooth peaks and dips, are left out.", "A reflectance is a flat surface's at normal incidence, and the colour is that of its mirror reflection in daylight. They and ε are means over polarisations. The film is free-standing and has that mean ε, and the sunlight is AM1.5G. The sphere is far smaller than the wavelength, and a value for a range is a mean over photon energy. The dip is the lowest clear local minimum from 390 to 750 nm, and its place is only rough.", "The lowest plasmon is taken as the first energy at which ε₁ rises through zero with an ε₂ under 2, or under 5 if that zero is sharp. The strongest peak of energy loss can lie far higher. Over 8 eV ε₁ often grazes zero, so the plasmon can be many eV wide, and another zero could have counted. Its energy hasn't been tested against measurement."], "values": {"unscreened_plasma_energy_of_free_electrons_eV": 6.41, "least_unscreened_plasma_energy_over_polarisations_eV": 5.7, "polarisation_of_plasmon_and_onset": "along c", "lowest_plasmon_eV": 12.81, "interband_onset_eV": null, "reflectance_percent": {"450 nm": 42, "550 nm": 58, "633 nm": 65, "650 nm": 66}, "permittivity_at_633_nm": {"ε1": -9.5, "ε2": 13}, "dip_in_reflectance": {"wavelength_nm": 420, "reflectance_percent": 35}, "interband_ε2": {"0.5 eV": 43, "0.75 eV": 29, "1 eV": 23, "1.25 eV": 20, "1.5 eV": 18, "2 eV": 12, "3 eV": 7.8, "5 eV": 7.2}, "plasmonic_quality_−ε1/ε2_at_633_nm": 0.74, "colour_CIELAB": {"L*": 81, "a*": -1, "b*": 16, "C*": 16}, "sunlight_absorbed_by_an_opaque_piece_percent": 34, "daylight_through_a_10_nm_film_percent": 36, "width_of_hyperbolic_range_eV": 0.0, "absorption_of_a_small_sphere_in_water_um2_per_um3": {"400 to 700 nm": 25, "700 to 1350 nm": 4.6}, "mean_interband_ε2_from_800_to_2500_nm": 24}, "structure": {"cell": {"a": 2.69, "c": 16.236}, "sites": [["Ni", "2g", 0, 0, 0.2047], ["Ni", "2g", 0, 0, 0.4016], ["Cu", "1a", 0, 0, 0], ["Zn", "1d", 0.5, 0.5, 0.5], ["Zn", "2h", 0.5, 0.5, 0.1065], ["Zn", "2h", 0.5, 0.5, 0.3035]], "relaxed_in": "r²SCAN", "starting_structure": "a calculated one from the Alexandria database"}, "ground_state": {"method": "r²SCAN", "program": "dft", "energy_above_hull_meV_per_atom": 3, "magnetic_order": "none"}, "notes_on_the_results": {"notes": ["The free electrons' plasma energy is 6.41 eV (5.7 across c and 7.6 along c). The plasmon is given for light polarised along c, where the crystal conducts best. That polarisation's ε₁ first rises through zero at 2.99 eV, but with an ε₂ of 9.4 that is too damped to count as a plasmon. The lowest zero that is sharp, or has little loss, is the plasmon at 12.81 eV.", "Up to 8 eV, the mean ε₂ of the transitions between bands has a local peak of 14 at 4.0 eV. For light polarised along c, the ε₂ of the transitions between bands is already over 1 at 0.3 eV, the lowest energy that is looked at, so no onset is given. A clear window, in which it stays under 1 just above the plasmon, is looked for only where the plasmon lies under 5 eV.", "At 633 nm, depending on the polarisation, it reflects 63% across c and 69% along c, a contrast of 6 points.", "Between 0.5 and 5 eV, a small sphere of it in water absorbs with its most prominent peak at 2.76 eV, where its cross-section for each volume is 37 μm² per μm³ and ε is −2.7 + 7.7i for the polarisation that absorbs most. By 5 eV that cross-section has risen further, to 70. The sphere's plasmon needs ε₁ near −3.5 and a small ε₂.", "From 3.17 eV to 4.09 eV, ε₁ is negative for one polarisation and positive for another, and that is the widest of several such stretches. But to count as hyperbolic it has to be larger in size than ε₂ in both, and no such range is 0.05 eV wide. Within that stretch it comes nearest at 3.97 eV, where ε is 4.8 + 15i across c and −3.3 + 10i along c."]}, "run_times": {"this_property": ["r²SCAN single point with independent-particle optics (10 atoms, 512 k-points, 128-point k-mesh for the optics, 137 bands, k·p interpolation between the k-points): 1.8 min on 4 vCPUs (AMD EPYC)."]}}